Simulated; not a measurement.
{"formula": "BaAu2BiSb", "space_group": "P2_1/m", "property": "optical response and colour of a metal", "method": {"name": "r²SCAN+rVV10", "program": "dft", "known_error": "In our tests on 21 metals, its reflectance near 633 nm missed the measured one by 4 percentage points in the median, but by 19 to 28 in copper, TiN and AuAl₂, and in an earlier test by 38 in VN."}, "notes": ["The spectrum is that of independent particles, without local fields or spin–orbit coupling. The free electrons' damping isn't calculated, but taken as 0.1 eV. The transitions between bands are smeared by 0.1 eV, and their lifetimes, which would smooth peaks and dips, are left out.", "A reflectance is a flat surface's at normal incidence, and the colour is that of its mirror reflection in daylight. They and ε are means over polarisations. The film is free-standing and has that mean ε, and the sunlight is AM1.5G. The sphere is far smaller than the wavelength, and a value for a range is a mean over photon energy. The dip is the lowest clear local minimum from 390 to 750 nm, and its place is only rough.", "r²SCAN+rVV10 puts the filled d bands of Au too high, so any transitions from them begin too low, in a true metal by some tenths of an eV.", "The lowest plasmon is taken as the first energy at which ε₁ rises through zero with an ε₂ under 2, or under 5 if that zero is sharp. The strongest peak of energy loss can lie far higher. Over 8 eV ε₁ often grazes zero, so the plasmon can be many eV wide, and another zero could have counted. Its energy hasn't been tested against measurement."], "values": {"unscreened_plasma_energy_of_free_electrons_eV": 3.77, "least_unscreened_plasma_energy_over_polarisations_eV": 2.23, "polarisation_of_plasmon_and_onset": "in the direction in which the crystal conducts best", "lowest_plasmon_eV": 10.93, "interband_onset_eV": null, "reflectance_percent": {"450 nm": 49, "550 nm": 47, "633 nm": 51, "650 nm": 52}, "permittivity_at_633_nm": {"ε1": 0.52, "ε2": 17}, "dip_in_reflectance": {"wavelength_nm": 520, "reflectance_percent": 47}, "interband_ε2": {"0.5 eV": 46, "0.75 eV": 33, "1 eV": 20, "1.25 eV": 20, "1.5 eV": 18, "2 eV": 16, "3 eV": 15, "5 eV": 6.7}, "colour_CIELAB": {"L*": 75, "a*": 3, "b*": -2, "C*": 4}, "sunlight_absorbed_by_an_opaque_piece_percent": 46, "daylight_through_a_10_nm_film_percent": 29, "width_of_hyperbolic_range_eV": 0.0, "absorption_of_a_small_sphere_in_water_um2_per_um3": {"400 to 700 nm": 15, "700 to 1350 nm": 6.6}, "mean_interband_ε2_from_800_to_2500_nm": 26}, "structure": {"cell": {"a": 5.1, "b": 4.891, "c": 10.978, "beta": 91.66}, "sites": [["Ba", "2e", 0.2295, 0.25, 0.2524], ["Au", "2e", 0.2515, 0.25, 0.6172], ["Au", "2e", 0.83, 0.25, 0.0029], ["Bi", "2e", 0.3197, 0.25, 0.8746], ["Sb", "2e", 0.7476, 0.25, 0.5031]], "relaxed_in": "r²SCAN+rVV10", "starting_structure": "a calculated one, made by putting other elements into a structure from the Materials Project or the Crystallography Open Database and relaxing it with the learned potential PET-OMat"}, "ground_state": {"method": "r²SCAN+rVV10", "program": "dft", "energy_above_hull_meV_per_atom": 48, "magnetic_order": "none"}, "notes_on_the_results": {"notes": ["The free electrons' plasma energy is 3.77 eV (4.5 along a, 4.2 along b and 2.2 along c). The plasmon is given for light polarised in the direction in which the crystal conducts best. That polarisation's ε₁ first rises through zero at 1.42 eV, but with an ε₂ of 20 that is too damped to count as a plasmon. The lowest zero that is sharp, or has little loss, is the plasmon at 10.93 eV.", "For light polarised in the direction in which the crystal conducts best, the ε₂ of the transitions between bands is already over 1 at 0.3 eV, the lowest energy that is looked at, so no onset is given. A clear window, in which it stays under 1 just above the plasmon, is looked for only where the plasmon lies under 5 eV.", "At 633 nm, by axis, ε is −3.7 + 19i along a, −1.5 + 16i along b and 6.9 + 16i along c. Depending on the polarisation, the reflectance runs from 45 to 57%, a contrast of 12 points.", "The absorption of a small sphere of it in water has no strong, clear peak between 0.5 and 5 eV, but rises to 76 μm² per μm³ by 5 eV. The sphere's plasmon needs ε₁ near −3.5 and a small ε₂.", "From 0.40 eV to 1.45 eV, ε₁ is negative for one polarisation and positive for another, and that is the widest of several such stretches. But to count as hyperbolic it has to be larger in size than ε₂ in both, and no such range is 0.05 eV wide. Within that stretch it comes nearest at 1.08 eV, where ε is −11 + 18i at 5° from a and 11 + 22i nearly perpendicular to the ab plane.", "The remaining notes are on the crystal's structure and ground state.", "The crystal lies 48 meV per atom above another structure of this formula, one from OQMD in space group P2_1/m too but with its atoms arranged differently."]}, "run_times": {"this_property": ["r²SCAN+rVV10 single point with independent-particle optics (10 atoms, 216 k-points, 165 bands, k·p interpolation between the k-points): 77 s on 16 vCPUs (Intel Xeon)."]}}